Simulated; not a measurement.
{"formula": "Mn8O13F3", "space_group": "P1", "property": "relaxed structure and formation energy", "method": {"name": "r²SCAN+U (U = 1.7 eV on Mn)", "program": "dft", "known_error": "On oxides and halides with a U in our tests, it missed measured formation enthalpies by 0.03 eV per atom and volumes by 1% on average. Its competing phases and elements may have used any of our builds. Put on one zero, their energies agreed within 0.13 meV per atom in nine of ten, but about one magnetic run in fifty ended in another state."}, "notes": ["A learned potential took the relaxation's first steps, and DFT finished it. No distortion of lower symmetry was looked for, except any that an order of spins or orbitals brings, so the crystal may be unstable against one.", "The hull is built from a list of measured and predicted phases of these elements, in the same method. Most of those were relaxed by a learned potential and then loosely by DFT, which in a few left the potential's cell as it was.", "The energies of the metals with a U, and of O₂, F₂ and Cl₂, each have a shift that is fitted to measured formation enthalpies.", "In our tests on fluorides of Cr and Co, the method favoured the metal's higher valence by about 0.2 eV per metal atom, which bears on the energy above the hull.", "The states at the Fermi level are averaged over about 0.1 eV.", "A label such as Mn1 counts that element's sites, in the structure's order.", "The formation energy is relative to Mn's fitted energy, O₂'s fitted energy and F₂'s fitted energy.", "r²SCAN+U can choose the wrong magnetic order, or give one to a crystal that really has none."], "caution": "Some of these results are doubtful; see the notes after them.", "structure": {"cell": {"a": 4.898, "b": 5.424, "c": 8.849, "alpha": 89.42, "beta": 89.37, "gamma": 89.73}, "sites": [["Mn", "1a", 0, 0, 0], ["Mn", "1a", 0.0008, 0.5518, 0.7472], ["Mn", "1a", 0.0021, 0.0579, 0.505], ["Mn", "1a", 0.4851, 0.2418, 0.2551], ["Mn", "1a", 0.5011, 0.7363, 0.9994], ["Mn", "1a", 0.5164, 0.2438, 0.7475], ["Mn", "1a", 0.5189, 0.7497, 0.5054], ["Mn", "1a", 0.9992, 0.5388, 0.2464], ["O", "1a", 0.1676, 0.2799, 0.3633], ["O", "1a", 0.1779, 0.7704, 0.8865], ["O", "1a", 0.3205, 0.9884, 0.1182], ["O", "1a", 0.3292, 0.4913, 0.1283], ["O", "1a", 0.3401, 0.5068, 0.638], ["O", "1a", 0.339, 0.0085, 0.6162], ["O", "1a", 0.6667, 0.5011, 0.3612], ["O", "1a", 0.6757, 0.4978, 0.869], ["O", "1a", 0.6763, 0.0065, 0.3834], ["O", "1a", 0.678, 0.992, 0.8838], ["O", "1a", 0.8232, 0.7651, 0.1126], ["O", "1a", 0.8386, 0.7847, 0.6095], ["O", "1a", 0.8427, 0.2839, 0.638], ["F", "1a", 0.1701, 0.2553, 0.8758], ["F", "1a", 0.1891, 0.7831, 0.3866], ["F", "1a", 0.8176, 0.2439, 0.1248]], "relaxed_in": "r²SCAN+U (U = 1.7 eV on Mn)", "before_relaxation": {"source": "a calculated one from the Materials Project", "space_group": "P1", "cell": {"a": 5.005, "b": 5.537, "c": 9.017, "alpha": 89.25, "beta": 89.5, "gamma": 89.68}, "sites": [["Mn", "1a", 0, 0, 0], ["Mn", "1a", 0.0002, 0.5485, 0.7481], ["Mn", "1a", 0.0026, 0.0545, 0.5058], ["Mn", "1a", 0.4864, 0.2374, 0.256], ["Mn", "1a", 0.5007, 0.7344, 0.9999], ["Mn", "1a", 0.516, 0.2394, 0.7478], ["Mn", "1a", 0.5183, 0.7438, 0.5061], ["Mn", "1a", 0.9994, 0.5362, 0.247], ["O", "1a", 0.1654, 0.2767, 0.3644], ["O", "1a", 0.178, 0.7692, 0.8859], ["O", "1a", 0.3213, 0.985, 0.1171], ["O", "1a", 0.3282, 0.4887, 0.1298], ["O", "1a", 0.3368, 0.501, 0.6374], ["O", "1a", 0.3381, 0.0027, 0.6172], ["O", "1a", 0.6693, 0.497, 0.363], ["O", "1a", 0.6775, 0.4943, 0.8682], ["O", "1a", 0.6779, 0.0008, 0.3853], ["O", "1a", 0.6776, 0.989, 0.8838], ["O", "1a", 0.8229, 0.7646, 0.1138], ["O", "1a", 0.8388, 0.7807, 0.6117], ["O", "1a", 0.8413, 0.2813, 0.638], ["F", "1a", 0.171, 0.2563, 0.8746], ["F", "1a", 0.1869, 0.7799, 0.3872], ["F", "1a", 0.8206, 0.2444, 0.1255]]}}, "values": {"formation_energy_eV_per_atom": -1.983, "energy_above_hull_meV_per_atom": 63, "band_gap_eV": 0.0, "states_at_fermi_level_per_eV_per_atom": 0.1, "unenhanced_sommerfeld_coefficient_mJ_per_K2_per_mol_of_atoms": 0.23, "density_g_per_cm3": 4.98, "volume_Å3_per_atom": 9.79, "magnetic_order": "ferromagnetic", "kind_of_order_is_decided_in_this_method": false, "net_moment_μB_per_formula_unit": 27.0, "dimensions_of_bonding": 3, "is_polar": true, "nearest_neighbours_Å": {"Mn–O": 1.82, "Mn–F": 1.94}, "neighbours": {"Mn1": "4 O at 1.82 to 1.90 Å and 2 F at 1.94 Å [MnO₄F₂ octahedron, angles 83 to 95°]", "Mn2, Mn3, Mn4, Mn6 and Mn7": "5 O at 1.83 to 2.02 Å and 1 F at 1.94 to 2.13 Å [MnO₅F octahedron, uneven bonds, angles 78 to 101°]", "Mn5": "6 O at 1.89 to 1.94 Å [MnO₆ octahedron, angles 81 to 96°]", "Mn8": "4 O (1 at 1.91, 2 at 1.92 and 1 at 1.93 Å) and 2 F at 2.06 and 2.14 Å [MnO₄F₂ octahedron, angles 80 to 100°]", "O1, O2, O11, O12 and O13": "3 Mn at 1.82 to 1.93 Å", "O3, O5, O6, O7, O8, O9 and O10": "3 Mn at 1.89 to 2.02 Å", "O4": "3 Mn (1 at 1.91 and 2 at 1.93 Å)", "F1, F2 and F3": "3 Mn at 1.94 to 2.14 Å"}, "shortest_distances_of_other_pairs_Å": {"Mn–Mn": 2.83}, "lowest_mixture_of_other_formulas": [{"formula": "MnO2", "space_group": "P4_2/mnm", "share_of_atoms": 0.812, "formation_energy_eV_per_atom": -1.836, "structure_is_from": "the Materials Project"}, {"formula": "MnF2", "space_group": "P4_2/mnm", "share_of_atoms": 0.188, "formation_energy_eV_per_atom": -2.953, "structure_is_from": "the Materials Project"}], "energy_above_that_mixture_meV_per_atom": 63}, "notes_on_the_results": {"notes": ["Through its 4 to 6 O and 0 to 2 F, each Mn shares edges with 2 Mn, and corners with 8 Mn (Mn–O/F–Mn 124 to 134°).", "No other structure of this formula was found to lie lower.", "Occupations of the d shells' natural orbitals, out of 1 for each spin, with U = 1.7 eV on Mn: Mn1, majority 0.99 × 3, 0.53, 0.51 and minority 0.30, 0.26, 0.12 × 2, 0.11; Mn2, majority 0.99, 0.98 × 2, 0.81, 0.56 and minority 0.24, 0.17, 0.09, 0.08, 0.07; Mn3, majority 0.99, 0.98 × 2, 0.70, 0.59 and minority 0.25, 0.20, 0.10, 0.08 × 2; Mn4, majority 0.99 × 3, 0.59, 0.55 and minority 0.27, 0.25, 0.11, 0.10, 0.09. Other sites are left out.", "The electrons with a U may settle in several states, and this is the lowest that a search found in this cell.", "It has no gap, as the valence and conduction bands overlap, by at least 0.25 eV.", "The crystal comes out as a metal with its U, which suits insulators: a U favours moments, and an order of charges or orbitals that would open a gap can be missed."]}, "run_times": {"relaxation_and_ground_state": ["The learned potential PET-OMat, first guess at the structure, which DFT may not use (24 atoms): 8 s on 4 vCPUs (AMD EPYC).", "r²SCAN+U single point, 76 runs (spin-polarised): from 24 s (24 atoms, 36 k-points) to 3.8 min (24 atoms, 360 k-points) on 16 vCPUs, summing to 94 min.", "r²SCAN+U single point, 6 runs (24 atoms, 24 k-points, spin-polarised, light settings): 17 to 75 s each on 4 vCPUs, summing to 3.9 min.", "r²SCAN+U search for the lowest filling of the orbitals, 2 runs (24 atoms, 12 k-points, spin-polarised, light settings): 42 s to 1.7 min each on 4 vCPUs (Intel Xeon).", "r²SCAN+U relaxation, 6 runs (24 atoms, spin-polarised): from 1.7 min (72 k-points, 11 steps) to 5.1 min (168 k-points, 13 steps) on 16 vCPUs (Intel Xeon), summing to 22 min.", "r²SCAN+U single point with band energies, 4 runs (24 atoms, 360 k-points, spin-polarised): from 3.9 min (bands at 52 k-points) to 5.8 min (bands at 227 k-points) on 16 vCPUs (Intel Xeon), summing to 19 min.", "Together these used 36 vCPU-hours."]}}